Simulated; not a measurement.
{"formula": "PdAu2Bi", "space_group": "P4/mmm", "property": "plasma frequency and Fermi velocity", "method": {"name": "r²SCAN", "program": "The DFT code and BoltzTraP2 26.3.1", "known_error": "In our tests on 28 metals, its plasma frequencies missed the measured ones by 13% in the median and were mostly too high, most of all in the magnets Fe and FeSn, at 1.7 and 2.6 times the measured."}, "notes": ["BoltzTraP2 interpolated the bands from 594 irreducible k-points. The sums over the Fermi surface are at 300 K, without spin–orbit coupling. The plasma frequency is Drude's, unscreened. All electrons are taken to have one mean free path λ, which isn't calculated. Correlations that make electrons heavier are left out."], "values": {"plasma_frequency_eV": 6.15, "rms_fermi_velocity_1e5_m_per_s": 9.0, "resistivity_times_mean_free_path_1e-16_ohm_m2": 12.2, "lowest_plasma_frequency_eV": 5.65, "highest_plasma_frequency_eV": 7.05, "resistivity_times_mean_free_path_along_best_axis_1e-16_ohm_m2": 9.46, "resistivity_times_mean_free_path_along_worst_axis_1e-16_ohm_m2": 14.2}, "structure": {"cell": {"a": 3.719, "c": 5.702}, "sites": [["Pd", "1a", 0, 0, 0], ["Au", "2h", 0.5, 0.5, 0.2354], ["Bi", "1b", 0, 0, 0.5]], "relaxed_in": "r²SCAN", "starting_structure": "a calculated one from the Alexandria database"}, "ground_state": {"method": "r²SCAN", "program": "dft", "energy_above_hull_meV_per_atom": 129, "magnetic_order": "none"}, "notes_on_the_results": {"notes": ["The plasma frequency is 5.65 eV in the ab plane and 7.05 along c, with a root mean square of 6.15. On their own k-mesh, these sums have 0.35 states per eV and atom at the Fermi level.", "The resistivity times λ is 14.2 × 10⁻¹⁶ Ω m² in the ab plane and 9.46 along c, with a harmonic mean of 12.2."]}, "run_times": {"this_property": ["r²SCAN single point with band energies, 5 runs (4 atoms, 576 k-points): from 7 s (bands at 105 k-points) to 13 s (bands at 320 k-points) on 4 vCPUs (AMD EPYC), summing to 48 s.", "BoltzTraP2, band interpolation and Boltzmann transport, 3 runs (4 atoms, 3 bands): from 6 s (250 irreducible k-points) to 7 s (594 irreducible k-points) on 4 vCPUs (AMD EPYC), summing to 20 s.", "Together these used 4.5 vCPU-minutes."]}}